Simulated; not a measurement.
{"formula": "BiSI", "space_group": "Pnma", "property": "relaxed structure and ground state", "method": {"name": "PBEsol", "program": "dft", "in_general": "The crystal is relaxed with density functional theory in a plane-wave PAW code, using PBEsol, a GGA functional, with spin. DFT starts from a learned potential's guess (PET-MAD or PET-OMat) where that lies near the starting structure, and from the starting structure too where the guess goes far. A few collinear magnetic orders are tried wherever a moment survives, and the relaxation keeps the starting symmetry unless such an order lowers it. All this is at 0 K, for perfectly ordered crystals, without zero-point energy, spin–orbit coupling, a Hubbard U or long-range dispersion forces.", "caveats": ["Spin–orbit coupling, which is left out, may narrow or close this gap. In our tests on 266 insulators with bismuth, pooled over methods from PBE and r²SCAN to hybrids and G₀W₀, it took 0.45 eV off the gap in the median, and up to 1.7."]}, "structure": {"cell": {"a": 8.46, "b": 4.127, "c": 10.288}, "sites": [["Bi", "4c", 0.1324, 0.25, 0.1242], ["S", "4c", 0.3378, 0.25, 0.4514], ["I", "4c", 0.515, 0.25, 0.8291]], "relaxed_in": "PBEsol", "starting_structure": "a measured one from the Crystallography Open Database", "before_relaxation": {"space_group": "Pnma", "cell": {"a": 8.46, "b": 4.14, "c": 10.15}, "sites": [["Bi", "4c", 0.13, 0.25, 0.127], ["S", "4c", 0.325, 0.25, 0.46], ["I", "4c", 0.48, 0.25, 0.82]]}}, "values": {"volume_Å3_per_atom": 29.93, "density_g_per_cm3": 6.8, "formation_energy_eV_per_atom": -0.431, "band_gap_eV": 1.65, "least_direct_gap_eV": 1.68, "magnetic_order": "none"}, "measured": ["Measured at an unlisted temperature: a = 8.460 Å, b = 4.140 Å and c = 10.150 Å (Dönges, Zeitschrift für anorganische und allgemeine Chemie 263, 112, 1950; COD 1535800). The relaxed volume is 1.0% larger. In the measured cell, the relaxed fractional coordinates put every atom within 0.31 Å of its measured place."], "notes_on_the_results": {"notes": ["Relaxed BiSI: space group Pnma, 12 atoms in the primitive cell, 29.93 Å³ per atom, 6.80 g/cm³", "Neighbours: Bi has 3 S (1 at 2.61 and 2 at 2.74 Å) and 4 I (2 at 3.20 and 2 at 3.66 Å). S has 3 Bi (1 at 2.61 and 2 at 2.74 Å). I has 4 Bi (2 at 3.20 and 2 at 3.66 Å, the nearest two 80° apart). The shortest Bi–Bi distance is 3.98 Å.", "The strongest bonds, judged by their lengths, form chains, and the shortest contact between those is S–I at 3.54 Å.", "DFT ends in this structure both from the starting structure and from a learned potential's guess.", "Formation energy: −0.431 eV per atom, from rhombohedral Bi (space group R-3m), orthorhombic S₈ (space group Fddd) and solid I₂ (space group Cmce).", "Magnetism: no moments survive from a start with parallel spins.", "Band gap (PBEsol): 1.65 eV, indirect, from a point near k = (0, 0, 0.42) to a point near k = (0.24, 0, 0.42). At their nearest, the two edges' k-points lie 0.18 Å⁻¹ apart. The least direct gap is 1.68 eV, at a point near k = (0.21, 0, 0.41). Spin–orbit coupling, which is left out, may narrow or close this gap. In our tests on 266 insulators with bismuth, pooled over methods from PBE and r²SCAN to hybrids and G₀W₀, it took 0.45 eV off the gap in the median, and up to 1.7. Here k is in the reciprocal axes of the conventional cell."]}, "run_times": {"this_calculation": ["PBEsol single point, 2 runs (12 atoms, 36 k-points, spin-polarised): 18 s each on 4 vCPUs (Intel Xeon).", "PBEsol relaxation, 3 runs (12 atoms): from 9 s (16 k-points, 3 steps) to 23 s (36 k-points, 9 steps) on 4 vCPUs, summing to 47 s.", "PBEsol relaxation (12 atoms, 120 k-points, 5 steps): 22 s on 16 vCPUs (Intel Xeon).", "PBEsol single point with band energies, 4 runs (12 atoms, 36 k-points): from 9 s (bands at 18 k-points) to 38 s (bands at 69 k-points) on 4 vCPUs (Intel Xeon), summing to 73 s.", "Together these used 16 vCPU-minutes."]}}